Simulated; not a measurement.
{"formula": "Sc4MnAl3", "space_group": "Pmmm", "property": "magnetic ground state among collinear orders", "method": {"name": "r²SCAN", "program": "dft", "known_error": "On metals of V to Ni other than oxides and halides in our tests, it told rightly whether a magnet has a net moment or is an antiferromagnet in 82 of 96, made strong magnets' net moments 14% too large on average, and gave moments to 13 of 22 that have no magnetic order. Its competing phases and elements may have used any of our builds. Put on one zero, their energies agreed within 0.13 meV per atom in nine of ten, but about one magnetic run in fifty ended in another state."}, "notes": ["The moments are spins alone, and a site's is that within a sphere whose radius is about 0.4 of its atom's shortest bond.", "A label such as Sc1 counts that element's sites, in the structure's order.", "Plain r²SCAN's moments in the antiferromagnetic metals that we tested were about right where the measured ones are large, but 1 to 2 μB too high where those are about 2 μB or less. Plain r²SCAN also gives moments, small or large, to many metals that have no magnetic order."], "caution": "Some of these results are doubtful; see the notes after them.", "values": {"magnetic_order": "antiferromagnetic", "kind_of_order_is_decided_in_this_method": false, "net_moment_μB_per_formula_unit": 0.0, "site_moments_μB": {"Sc1": [0.24, -0.24], "Sc3": [0.2, -0.2], "Mn": [3.9, -3.9]}, "list_of_orders": [{"order": "parallel spins", "energy_meV_per_magnetic_atom": 0}, {"order": "the ground state's order (spins opposed in none of the Mn–Mn pairs at 3.37 Å, none at 4.79 Å and all at 9.57 Å)", "energy_meV_per_magnetic_atom": 1.2}, {"order": "spins opposed in none of the Mn–Mn pairs at 3.37 Å, half at 4.79 Å and none at 9.57 Å", "energy_meV_per_magnetic_atom": 23}, {"order": "spins opposed in none of the Mn–Mn pairs at 3.37 Å, all at 4.79 Å and all at 9.57 Å", "energy_meV_per_magnetic_atom": 75}, {"order": "spins opposed in all of the Mn–Mn pairs at 3.37 Å, none at 4.79 Å and all at 9.57 Å", "energy_meV_per_magnetic_atom": 200}]}, "structure": {"cell": {"a": 3.373, "b": 4.789, "c": 9.571}, "sites": [["Sc", "1a", 0, 0, 0], ["Sc", "1c", 0, 0, 0.5], ["Sc", "2r", 0, 0.5, 0.247], ["Mn", "1f", 0.5, 0.5, 0], ["Al", "1h", 0.5, 0.5, 0.5], ["Al", "2s", 0.5, 0, 0.2477]], "relaxed_in": "r²SCAN", "starting_structure": "a calculated one from the Alexandria database"}, "ground_state": {"method": "r²SCAN", "program": "dft", "energy_above_hull_meV_per_atom": 33}, "notes_on_the_results": {"notes": ["By their coarse meshes of k-points, the list's energies can be several meV off.", "The magnetic order is undecided, since the lowest states are too close to rank with confidence. One of them has a net moment of 2.8 μB per formula unit, and the values are for another. Spins are parallel out to 8.27 Å, and opposed in half of the Mn–Mn pairs at 9.57 Å and in none at 10.12 Å. The spins form alternating (001) layers, 9.6 Å apart.", "This is the lowest state found from 11 collinear starts. The list's distances and energies, per Mn, are from rougher runs with fewer k-points, on the structure relaxed from parallel spins. With the full k-points, and relaxed only where that promised a gain, this state lies 0.8 meV per Mn below parallel spins. Relaxing this order promised next to no gain, so its structure is the one to which the parallel start relaxed. The list leaves out further states, from +76 up."]}}